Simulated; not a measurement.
{"formula": "Ag4In5Ga", "space_group": "C2/m", "property": "optical response and colour of a metal", "method": {"name": "r²SCAN", "program": "dft", "known_error": "In our tests on 21 metals, its reflectance near 633 nm missed the measured one by 4 percentage points in the median, but by 19 to 28 in copper, TiN and AuAl₂, and in an earlier test by 38 in VN."}, "notes": ["The spectrum is that of independent particles, without local fields or spin–orbit coupling. The free electrons' damping isn't calculated, but taken as 0.1 eV. The transitions between bands are smeared by 0.1 eV, and their lifetimes, which would smooth peaks and dips, are left out.", "A reflectance is a flat surface's at normal incidence, and the colour is that of its mirror reflection in daylight. They and ε are means over polarisations. The film is free-standing and has that mean ε, and the sunlight is AM1.5G. The sphere is far smaller than the wavelength, and a value for a range is a mean over photon energy.", "r²SCAN puts the filled d bands of Ag too high, so any transitions from them begin too low, in a true metal by some tenths of an eV.", "The lowest plasmon is taken as the first energy at which ε₁ rises through zero with an ε₂ under 2, or under 5 if that zero is sharp. The strongest peak of energy loss can lie far higher. Over 8 eV ε₁ often grazes zero, so the plasmon can be many eV wide, and another zero could have counted. Its energy hasn't been tested against measurement."], "structure": {"cell": {"a": 15.421, "b": 3.301, "c": 8.845, "beta": 105.53}, "sites": [["Ag", "4i", 0.1205, 0, 0.3146], ["Ag", "4i", 0.457, 0, 0.2408], ["In", "2a", 0, 0, 0], ["In", "4i", 0.3144, 0, 0.3947], ["In", "4i", 0.3131, 0, 0.9227], ["Ga", "2c", 0, 0, 0.5]], "relaxed_in": "r²SCAN", "starting_structure": "a calculated one from the Alexandria database"}, "values": {"unscreened_plasma_energy_of_free_electrons_eV": 6.58, "least_unscreened_plasma_energy_over_polarisations_eV": 6.23, "polarisation_of_plasmon_and_onset": "in the direction in which the crystal conducts best", "lowest_plasmon_eV": 10.32, "interband_onset_eV": null, "reflectance_percent": {"450 nm": 81, "550 nm": 83, "633 nm": 83, "650 nm": 84}, "permittivity_at_633_nm": {"ε1": -30, "ε2": 18}, "interband_ε2": {"0.5 eV": 140, "0.75 eV": 93, "1 eV": 83, "1.25 eV": 51, "1.5 eV": 33, "2 eV": 16, "3 eV": 6.7, "5 eV": 2.2}, "plasmonic_quality_−ε1/ε2_at_633_nm": 1.7, "colour_CIELAB": {"L*": 93, "a*": 0, "b*": 1, "C*": 1}, "sunlight_absorbed_by_an_opaque_piece_percent": 16, "daylight_through_a_10_nm_film_percent": 19, "width_of_hyperbolic_range_eV": 0.0, "absorption_of_a_small_sphere_in_water_um2_per_um3": {"400 to 700 nm": 7.5, "700 to 1350 nm": 1.7}, "mean_interband_ε2_from_800_to_2500_nm": 75}, "ground_state": {"method": "r²SCAN", "program": "dft", "energy_above_hull_meV_per_atom": 84, "magnetic_order": "none"}, "notes_on_the_results": {"notes": ["The free electrons' plasma energy is 6.58 eV (7.0 along b, 6.5 at 12° from a and 6.2 at 28° from c). The plasmon is given for light polarised in the direction in which the crystal conducts best. With the transitions between bands, the lowest plasmon lies at 10.32 eV, where that polarisation's ε₁ rises through zero and ε₂, with the free electrons' part, is 0.79.", "For light polarised in the direction in which the crystal conducts best, the ε₂ of the transitions between bands is already over 1 at 0.3 eV, the lowest energy that is looked at, so no onset is given. A clear window, in which it stays under 1 just above the plasmon, is looked for only where the plasmon lies under 5 eV.", "At 633 nm, by axis, ε is −37 + 15i along b, −35 + 18i at 5° from a and −20 + 21i nearly perpendicular to the ab plane. Depending on the polarisation, the reflectance runs from 75 to 89%, a contrast of 14 points.", "The absorption of a small sphere of it in water has no strong, clear peak between 0.5 and 5 eV, but rises to 253 μm² per μm³ by 5 eV. The sphere's plasmon needs ε₁ near −3.5 and a small ε₂."]}, "run_times": {"this_property": ["r²SCAN single point with independent-particle optics (10 atoms, 300 k-points, 150-point k-mesh for the optics, 141 bands, k·p interpolation between the k-points): 42 s on 16 vCPUs (AMD EPYC)."]}}